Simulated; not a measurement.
{"formula": "Sr2CuPtO6", "space_group": "R-3", "property": "magnetic ground state among collinear orders", "method": {"name": "r²SCAN", "program": "dft", "known_error": "On oxides and halides that come out as metals without a U in our tests, it told rightly whether a magnet has a net moment or is an antiferromagnet in 25 of 44, and gave moments to 32 of 38 that have no magnetic order. Its competing phases and elements may have used any of our builds. Put on one zero, their energies agreed within 0.13 meV per atom in nine of ten, but about one magnetic run in fifty ended in another state."}, "notes": ["The moments are spins alone, and a site's is that within a sphere whose radius is about 0.4 of its atom's shortest bond.", "The values with spin–orbit coupling rest on a further run, with no atom moved and the spins started along c. All the others leave it out.", "Without a U, r²SCAN can turn an insulating oxide or halide with moments into a metal.", "The magnetic orders were compared without spin–orbit coupling, which is strong on Pt, and can change which is lowest.", "r²SCAN can give a metal moments that are too large, or that the real one lacks, and can choose the wrong order."], "caution": "Some of these results are doubtful; see the notes after them.", "values": {"magnetic_order": "ferromagnetic", "kind_of_order_is_decided_in_this_method": true, "net_moment_μB_per_formula_unit": 3.0, "magnetisation_T": 0.29, "site_moments_μB": {"Cu": 0.84, "Pt": 0.47, "O": 0.24}, "spin_polarisation_at_fermi_level_percent": -99, "whole_band_gap_of_the_insulating_spin_eV": 2.29, "with_spin_orbit": {"sizes_of_spin_moments_μB": {"Cu": 0.84, "Pt": 0.34, "O": 0.2}, "net_spin_moment_μB_per_formula_unit": 2.57}, "without_it_on_the_same_k_points": {"sizes_of_spin_moments_μB": {"Cu": 0.84, "Pt": 0.47, "O": 0.24}, "net_spin_moment_μB_per_formula_unit": 3.0}, "list_of_orders": [{"order": "parallel spins", "energy_meV_per_magnetic_atom": 0}, {"order": "spins opposed in 1/6 of the Cu–Pt pairs at 3.93 Å, 1/3 of the Cu–Cu pairs at 5.50 Å and 1/3 of the Pt–Pt pairs at 5.50 Å", "energy_meV_per_magnetic_atom": 27}, {"order": "spins opposed in 1/3 of the Cu–Pt pairs at 3.93 Å, 2/3 of the Cu–Cu pairs at 5.50 Å and 2/3 of the Pt–Pt pairs at 5.50 Å (0.3 μB on Pt)", "energy_meV_per_magnetic_atom": 42}]}, "structure": {"cell": {"a": 5.616, "c": 13.314}, "sites": [["Sr", "6c", 0, 0, 0.2494], ["Cu", "3a", 0, 0, 0], ["Pt", "3b", 0, 0, 0.5], ["O", "18f", 0.004, 0.4429, 0.25]], "relaxed_in": "r²SCAN", "starting_structure": "a calculated one from the Alexandria database"}, "ground_state": {"method": "r²SCAN", "program": "dft", "energy_above_hull_meV_per_atom": 64}, "notes_on_the_results": {"notes": ["By their coarse meshes of k-points, the list's energies can be several meV off.", "The polarisation is averaged over about 0.1 eV, and is negative since it favours the minority spin.", "The search of magnetic orders also led to another form, with space group I4/m and 12.13 Å³ per atom, which is 4 meV per atom lower. That form is ferromagnetic, with moments of up to 0.81 μB within atomic spheres.", "The pairs that O bridges at over 140° are Cu–O–Pt at 3.93 Å (161°).", "This is the lowest state, but for one that is told of below, found from 13 collinear starts. The list's distances and energies, per Cu or Pt atom, are from rougher runs with fewer k-points, on the structure relaxed from parallel spins. With the two compared states relaxed and with the full k-points, the best other state lies 7.4 meV per Cu or Pt atom higher. The best other state turns over less often than the simplest orders do, as with two layers up and two down, or unevenly, as with one spin in four. Against parallel spins, the lowest of the simplest lies at +27 meV per Cu or Pt atom with the full k-points. The list leaves out further states, from +55 up.", "The best other state, which lay at +27 meV per Cu or Pt atom in the rougher runs, has relaxed into a structure that differs from the ground state's by a strain of up to 5.1% and shifts of up to 0.35 Å. A start with parallel spins that is relaxed from there ends in another form, 4 meV per atom below the one whose results are given here. So the difference between the orders holds a change of structure, and isn't only a coupling of the spins.", "The Pt ions lie on a symmetry axis and, by a rough count from the net moment, may have their d level partly filled. Uniform strains that split it led to no clearly lower state, but no run started from a Jahn–Teller distortion that alternates from ion to ion. So r²SCAN could have missed a gap that needs such a distortion, or an order of the orbitals or charges.", "It is a half-metal, with its gap in the majority spin.", "Spin–orbit coupling takes the ground state's density of states at the Fermi level from 0.47 to 0.58 per eV per atom."]}}